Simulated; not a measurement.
{"title": "C (second layer) + Si (top layer) → C (top layer) + Si (second layer), on Si(001)-2×1", "sort": "direct exchange between the top two layers", "process": "epitaxy on Si from the vapour, or its doping, pretreatment or contamination", "equation": "C (second layer) + Si (top layer) → C (top layer) + Si (second layer)", "surface": "Si(001)-2×1: rows of dimers, eight to a cell. It is clean.", "series": [{"series": "direct exchange between the top two layers, as the dopant changes (crystal: Si; face: (001)-2×1; cover: none)", "what_changes": "the dopant", "here": "C"}, {"series": "direct exchange between the top two layers, as the crystal changes (dopant: C; face: (001)-2×1; cover: none)", "what_changes": "the crystal", "here": "Si"}, {"series": "direct exchange between the top two layers, as the cover changes (dopant: C; crystal: Si; face: (001)-2×1)", "what_changes": "the cover", "here": "none"}, {"series": "direct exchange between the top two layers, as the strain changes (dopant: C; crystal: Si; face: (001)-2×1; cover: none)", "what_changes": "the strain", "here": "none"}, {"series": "direct exchange between the top two layers, as the top layers change (dopant: C; crystal: Si; face: (001)-2×1; cover: none)", "what_changes": "the top layers", "here": "the crystal's own"}], "method": {"slab": "The slab has 7 atomic layers, and was built at the bulk's r²SCAN+rVV10 lattice constants. Its lowest two layers are held, as is the underside's ending of H. The top's reconstruction and cover were chosen, and weren't tested against others. For this record DFT relaxed all but the 64 held atoms of the slab's 144 (Si₁₁₁CH₃₂), in a periodic cell of 15.37 by 15.37 Å at 90° (2.36 nm²) that is 22.5 Å high.", "dft": "Plane-wave PAW DFT in our DFT code, with a cutoff of 510 eV (around which the plane waves fade out), the single k-point (0.25, 0.25), Gaussian smearing of 0.02 eV and a dipole correction. Structures were converged on r²SCAN+rVV10's own forces, to 0.03 eV/Å unless a doubt says otherwise, by our optimiser, in which a learned potential only chooses the next point. Each energy is then a single point with a search for lower electronic states, magnetic ones included. The values in HSE06-D3(BJ), rev-vdW-DF2 and RPBE are such single points on r²SCAN+rVV10's structures, and not those methods' own minima or saddles. RPBE has no dispersion term, so can put a state that dispersion binds, as it does a large adsorbed molecule, far too high.", "search": "Paths were searched with the potential PET-MAD (PET-MAD-S 1.6, learned from r²SCAN without spin), with D3(BJ) added. It relaxed 32 chains of images to 2 given ends, and found 32 paths, repeats included. 3 of the lowest paths were then tried in DFT. The record gives one that runs downhill from the gas if there is one, and otherwise the lowest, preferring those without side reactions. Each saddle has a negative curvature in DFT, and was followed down on both sides. A lower path, or another reaction altogether, may exist.", "zero_point_terms": "They are harmonic, from the vibrations of 7 atoms at and around the reacting bonds, with all the others held. Each is for r²SCAN+rVV10's own states, and needn't suit a method whose value is between others. ", "warnings": "The optimiser's points go through the program's interface for dynamics, which can warn of a trajectory's energy whenever the search jumps to an unrelated structure. A real change of electronic state at a given structure shows against its single point, and is then listed as a doubt."}, "known_errors": ["This sort of step hasn't been checked against measurements. Where 17 of our saddles' energies from the gas were set against experiments, mostly for small molecules on silicon and metals, r²SCAN+rVV10 was off by 0.38 eV on average (70% of their mean size), and too low in 16. On the same structures the error was 0.30 eV (55%) in rev-vdW-DF2, 0.28 eV (51%) in RPBE.", "In 94 random steps of this kind, a second search with two to four times the tries found a path more than 0.1 eV lower, or one with no barrier, in 6, where barriers averaged 1.0 eV. Six slower ones hadn't ended, and neither search can find a mechanism that wasn't among its routes.", "On our structures, mostly of non-metals, VASP's single points repeated 133 of r²SCAN+rVV10's barriers to 0.008 eV on average (1% of their mean size), and 159 reaction energies to 0.012 eV (1%). A finer k-mesh moved such values by under 0.01 eV on average (under 1%), and by 0.17 eV at most.", "Energies are electronic ones, extrapolated to no smearing, with no zero-point, thermal or entropy terms and no spin–orbit coupling. They hold for this slab and coverage, and the slab's size wasn't varied for this case."], "doubts": ["Some of these results are doubtful; see the notes after them."], "reacting_bonds": {"site_and_mechanism": "the two bonded atoms swap places directly, with no adatom or vacancy to help"}, "outcome": "5 saddles were found on the path.", "values": [{"quantity": "barrier", "definition": "The energy of saddle 3 less that of the surface before the step. It's the path's largest rise from a minimum to a later saddle. The path itself starts 0.10 eV above the latter, and no barrier between those two was calculated. In HSE06-D3(BJ), rev-vdW-DF2 and RPBE, another of the path's saddles or minima gives a larger value, which is the one given.", "eV": {"r²SCAN+rVV10": 1.84, "HSE06-D3(BJ)": 2.01, "rev-vdW-DF2": 1.79, "RPBE": 1.89}, "agreement": "The slab's 3 methods with dispersion span 0.22 eV, or 12% of r²SCAN+rVV10's value.", "zero_point_term_to_add_eV": {"r²SCAN+rVV10": -0.02}}, {"quantity": "reverse barrier", "definition": "The energy of saddle 3 less that of intermediate 4. It's the largest such rise on the way back from the path's end. In HSE06-D3(BJ), rev-vdW-DF2 and RPBE, another of the path's saddles or minima gives a larger value, which is the one given.", "eV": {"r²SCAN+rVV10": 2.33, "HSE06-D3(BJ)": 2.49, "rev-vdW-DF2": 2.17, "RPBE": 2.25}, "agreement": "The slab's 3 methods with dispersion span 0.32 eV, or 14% of r²SCAN+rVV10's value.", "zero_point_term_to_add_eV": {"r²SCAN+rVV10": -0.05}}, {"quantity": "reaction energy", "definition": "The energy of the path's end less that of the surface before the step. It's negative where the step releases energy. The product is the minimum in which this path ends, and may not be the lowest.", "eV": {"r²SCAN+rVV10": -0.46, "HSE06-D3(BJ)": -0.45, "rev-vdW-DF2": -0.34, "RPBE": -0.33}, "agreement": "The slab's 3 methods with dispersion agree on the sign, and span 0.12 eV, or 26% of r²SCAN+rVV10's value. RPBE, without dispersion, has the same sign as r²SCAN+rVV10.", "zero_point_term_to_add_eV": {"r²SCAN+rVV10": 0.03}}, {"quantity": "reaction energy to the lowest product found", "definition": "The same equation's energy, to the lowest product of a separate search over sites and conformers, which was built by rule and relaxed by DFT. No path to that product was calculated. This case's series take this value. In it C23 is bonded to Si8, Si19 and Si7; Si7 is bonded to C23, Si39, Si11 and Si38.", "eV": {"r²SCAN+rVV10": -0.55, "HSE06-D3(BJ)": -0.59, "rev-vdW-DF2": -0.44, "RPBE": -0.47}, "agreement": "The slab's 3 methods with dispersion agree on the sign, and span 0.15 eV, or 27% of r²SCAN+rVV10's value. RPBE, without dispersion, has the same sign as r²SCAN+rVV10."}], "rate_constants": {"about": "log₁₀ of rates in s⁻¹ over one saddle at one site, by harmonic transition-state theory. Each takes its method's energies, and r²SCAN+rVV10's quantum vibrations of the atoms that the zero-point terms cover, with those under 50 cm⁻¹ raised to that. The spread is that of the methods with dispersion. It isn't the whole error, since tunnelling, other paths, anharmonic motion and the other atoms' entropy are left out. None is given where a barrier is too low for the theory, or from a molecule that the method binds by under 3kT. They haven't been checked against measurements, and aren't rates of growth or etching.", "tables": [{"of": "From the surface before the step over saddle 3. In HSE06-D3(BJ) and rev-vdW-DF2 another saddle or minimum gives a larger rise, so there the step is probably slower. ", "rates": [{"celsius": 400, "log10_per_second": {"r²SCAN+rVV10": -0.4, "HSE06-D3(BJ)": -0.9, "rev-vdW-DF2": 0.3, "RPBE": -0.6}, "spread_in_decades": 1.2}, {"celsius": 600, "log10_per_second": {"r²SCAN+rVV10": 2.8, "HSE06-D3(BJ)": 2.4, "rev-vdW-DF2": 3.3, "RPBE": 2.6}, "spread_in_decades": 0.9}, {"celsius": 800, "log10_per_second": {"r²SCAN+rVV10": 4.8, "HSE06-D3(BJ)": 4.4, "rev-vdW-DF2": 5.2, "RPBE": 4.6}, "spread_in_decades": 0.8}, {"celsius": 1000, "log10_per_second": {"r²SCAN+rVV10": 6.1, "HSE06-D3(BJ)": 5.8, "rev-vdW-DF2": 6.5, "RPBE": 6.0}, "spread_in_decades": 0.7}]}, {"of": "Backwards from intermediate 4 over saddle 3. In HSE06-D3(BJ) and rev-vdW-DF2 another saddle or minimum gives a larger rise, so there the step is probably slower. ", "rates": [{"celsius": 400, "log10_per_second": {"r²SCAN+rVV10": -3.7, "HSE06-D3(BJ)": -4.1, "rev-vdW-DF2": -2.1, "RPBE": -2.9}, "spread_in_decades": 2.0}, {"celsius": 600, "log10_per_second": {"r²SCAN+rVV10": 0.3, "HSE06-D3(BJ)": 0.0, "rev-vdW-DF2": 1.5, "RPBE": 0.9}, "spread_in_decades": 1.5}, {"celsius": 800, "log10_per_second": {"r²SCAN+rVV10": 2.8, "HSE06-D3(BJ)": 2.6, "rev-vdW-DF2": 3.8, "RPBE": 3.3}, "spread_in_decades": 1.2}, {"celsius": 1000, "log10_per_second": {"r²SCAN+rVV10": 4.5, "HSE06-D3(BJ)": 4.3, "rev-vdW-DF2": 5.4, "RPBE": 4.9}, "spread_in_decades": 1.1}]}]}, "notes": ["The search met a form of the surface 0.10 eV below the one that it began from, and energies count from the lower. A state that doesn't share that form may be too high by about as much.", "HSE06-D3(BJ)'s values are less sure, since the program warned of the surface before the step, saddle 1, intermediate 1, saddle 2, saddle 3, saddle 4, intermediate 4, saddle 5 and the path's end (dispersion reference change)."], "states": {"about": "All of these are r²SCAN+rVV10's, unless a key names another method. An atom's number is its place in the cell, and a bonded neighbour is any atom within about 1.3 times the sum of the covalent radii, which at a saddle can be a mere contact. Energies count from the surface before the step, with any arriving gas far away. An imaginary wavenumber is from DFT's curvature along a direction that the optimiser's model gave, so its size is a lower limit. Bader's charges are left out where their basins were doubtful, and on a slab with covalent bonds between like atoms, where their signs can mislead. Löwdin's are on another scale, and are too positive by the electrons that their orbitals miss, as their mean shows. Atoms' moments are Hirshfeld's. A slab's gap and edges are those of the whole thin slab at its k-points, surface states and underside included, so they aren't the material's own. Those points omit Γ, so they can overstate even the slab's gap, and serve only to compare states. The dipole is the whole cell's, and is positive where its positive end is on top.", "in_order": [{"state": "the surface before the step", "is": "a minimum", "energy_eV": 0.0, "bonded_neighbours_Å": {"C23": "Si7 1.93, Si11 1.93, Si38 2.01, Si39 2.06", "Si11": "C23 1.93, Si12 2.33, Si27 2.36"}, "loewdin_charges_e": {"C23": -0.82, "Si11": 0.47, "mean of all atoms": 0.04}, "gap_eV": {"r²SCAN+rVV10": 0.49, "HSE06-D3(BJ)": 0.82}, "band_edges_from_the_vacuum_eV": {"r²SCAN+rVV10": {"highest_filled": -5.2, "lowest_empty": -4.71}, "HSE06-D3(BJ)": {"highest_filled": -5.33, "lowest_empty": -4.51}}, "dipole_e_Å": -0.33}, {"state": "the path's start", "is": "a minimum", "energy_eV": 0.1}, {"state": "saddle 1", "is": "a saddle", "energy_eV": 0.1, "imaginary_wavenumber_per_cm": 127, "bonded_neighbours_Å": {"C23": "Si11 1.95, Si7 1.96, Si39 1.99, Si38 2.00", "Si11": "C23 1.95, Si12 2.35, Si27 2.36"}, "loewdin_charges_e": {"C23": -0.82, "Si11": 0.47, "mean of all atoms": 0.04}, "moments_muB": {"cell": 0.0, "Si7": -0.4, "Si8": 0.29}, "gap_eV": {"r²SCAN+rVV10": 0.37, "HSE06-D3(BJ)": 0.62}, "dipole_e_Å": -0.29}, {"state": "intermediate 1", "is": "a minimum", "energy_eV": 0.0, "bonded_neighbours_Å": {"C23": "Si7 1.93, Si11 1.93, Si38 2.01, Si39 2.06", "Si11": "C23 1.93, Si12 2.33, Si27 2.36"}, "loewdin_charges_e": {"C23": -0.82, "Si11": 0.47, "mean of all atoms": 0.04}, "gap_eV": {"r²SCAN+rVV10": 0.49, "HSE06-D3(BJ)": 0.82}, "dipole_e_Å": -0.33}, {"state": "saddle 2", "is": "a saddle", "energy_eV": 1.47, "imaginary_wavenumber_per_cm": 119, "bonded_neighbours_Å": {"C23": "Si11 1.82, Si39 1.87, Si38 1.94", "Si11": "C23 1.82, Si27 2.30, Si12 2.33, Si43 2.75, Si59 2.83"}, "loewdin_charges_e": {"C23": -0.76, "Si11": 0.5, "mean of all atoms": 0.04}, "gap_eV": {"r²SCAN+rVV10": 0.58, "HSE06-D3(BJ)": 0.92}, "dipole_e_Å": -0.39, "other_bonds_since_the_reactants": "Si8–Si39 and Si11–Si59 formed, and Si7–C23 and Si39–Si59 parted"}, {"state": "intermediate 2", "is": "a minimum", "energy_eV": 1.27, "other_bonds_since_the_reactants": "Si8–Si39 and C23–Si59 formed, and Si7–C23 and Si39–Si59 parted"}, {"state": "saddle 3", "is": "a saddle", "energy_eV": 1.84, "imaginary_wavenumber_per_cm": 193, "bonded_neighbours_Å": {"C23": "Si11 1.81, Si39 1.83, Si59 1.86", "Si11": "C23 1.81, Si27 2.33, Si12 2.36"}, "loewdin_charges_e": {"C23": -0.77, "Si11": 0.49, "mean of all atoms": 0.04}, "moments_muB": {"cell": 0.0, "Si12": 0.23, "Si38": -0.23}, "gap_eV": {"r²SCAN+rVV10": 0.49, "HSE06-D3(BJ)": 0.8}, "dipole_e_Å": -0.29, "other_bonds_since_the_reactants": "Si8–Si39 and C23–Si59 formed, and Si7–C23, C23–Si38 and Si39–Si59 parted"}, {"state": "intermediate 3", "is": "a minimum", "energy_eV": 0.46, "other_bonds_since_the_reactants": "Si8–Si39, Si11–Si38, Si12–C23 and C23–Si59 formed, and Si7–C23, C23–Si38 and Si39–Si59 parted"}, {"state": "saddle 4", "is": "a saddle", "energy_eV": 1.81, "imaginary_wavenumber_per_cm": 323, "bonded_neighbours_Å": {"C23": "Si11 1.84, Si12 1.93, Si59 1.96, Si39 2.34", "Si11": "C23 1.84, Si7 2.30, Si38 2.34, Si39 2.41"}, "loewdin_charges_e": {"C23": -0.78, "Si11": 0.46, "mean of all atoms": 0.04}, "gap_eV": {"r²SCAN+rVV10": 0.26, "HSE06-D3(BJ)": 0.55}, "dipole_e_Å": -0.3, "other_bonds_since_the_reactants": "Si7–Si11, Si8–Si39, Si11–Si38, Si12–C23, Si12–Si27 and C23–Si59 formed, and Si7–C23, Si11–Si12, Si11–Si27, C23–Si38 and Si39–Si59 parted"}, {"state": "intermediate 4", "is": "a minimum", "energy_eV": -0.49, "bonded_neighbours_Å": {"C23": "Si12 1.80, Si11 1.86, Si27 1.89", "Si11": "C23 1.86, Si7 2.38, Si39 2.39, Si38 2.41"}, "loewdin_charges_e": {"C23": -0.84, "Si11": 0.38, "mean of all atoms": 0.04}, "gap_eV": {"r²SCAN+rVV10": 0.57, "HSE06-D3(BJ)": 0.93}, "dipole_e_Å": -0.27, "other_bonds_since_the_reactants": "Si7–Si11, Si11–Si38, Si12–C23 and C23–Si27 formed, and Si7–C23, Si11–Si12, Si11–Si27, C23–Si38 and C23–Si39 parted"}, {"state": "saddle 5", "is": "a saddle", "energy_eV": -0.4, "imaginary_wavenumber_per_cm": 115, "bonded_neighbours_Å": {"C23": "Si12 1.79, Si11 1.87, Si27 1.89", "Si11": "C23 1.87, Si39 2.35, Si7 2.39, Si38 2.41"}, "loewdin_charges_e": {"C23": -0.83, "Si11": 0.39, "mean of all atoms": 0.04}, "moments_muB": {"cell": 0.0, "Si7": -0.38, "Si8": 0.35}, "gap_eV": {"r²SCAN+rVV10": 0.46, "HSE06-D3(BJ)": 0.78}, "dipole_e_Å": -0.23, "other_bonds_since_the_reactants": "Si7–Si11, Si11–Si38, Si12–C23 and C23–Si27 formed, and Si7–C23, Si11–Si12, Si11–Si27, C23–Si38 and C23–Si39 parted"}, {"state": "the path's end", "is": "a minimum", "energy_eV": -0.46, "bonded_neighbours_Å": {"C23": "Si12 1.79, Si27 1.89, Si11 1.89", "Si11": "C23 1.89, Si39 2.34, Si38 2.41, Si7 2.45"}, "loewdin_charges_e": {"C23": -0.82, "Si11": 0.39, "mean of all atoms": 0.04}, "gap_eV": {"r²SCAN+rVV10": 0.48, "HSE06-D3(BJ)": 0.84}, "dipole_e_Å": -0.28, "other_bonds_since_the_reactants": "Si7–Si11, Si11–Si38, Si12–C23 and C23–Si27 formed, and Si7–C23, Si11–Si12, Si11–Si27, C23–Si38 and C23–Si39 parted"}]}, "structures": {"about": "Positions in Å of the reacting groups and the atoms that hold them, with the vacuum along +z. The slab is periodic in its plane, so two bonded atoms may be printed a cell apart. The minima and saddles are r²SCAN+rVV10's.", "the path's start": "Si7 8.17 4.33 14.83; Si11 8.51 7.49 14.22; Si12 10.67 7.59 15.17; C23 7.87 5.85 13.48; Si27 7.72 9.67 13.76; Si38 6.09 5.81 12.60; Si39 9.45 5.68 12.30; Si43 9.57 9.54 12.26; Si59 9.63 7.61 10.94", "saddle 1": "Si7 8.39 4.21 14.48; Si11 8.56 7.49 14.19; Si12 10.69 7.62 15.15; C23 7.91 5.81 13.45; Si27 7.72 9.65 13.78; Si38 6.11 5.79 12.58; Si39 9.52 5.71 12.28; Si43 9.57 9.58 12.26; Si59 9.62 7.66 10.95", "saddle 2": "Si7 8.37 3.93 14.88; Si11 8.66 7.69 13.80; Si12 10.66 7.64 14.99; C23 7.96 6.25 12.93; Si27 7.71 9.78 13.74; Si38 6.12 5.89 12.44; Si39 9.33 4.98 12.87; Si43 9.55 9.77 12.24; Si59 9.45 7.76 11.09", "saddle 3": "Si7 8.38 4.17 14.78; Si11 8.61 7.69 14.06; Si12 10.78 7.61 14.98; C23 9.09 6.78 12.58; Si27 7.73 9.81 13.71; Si38 5.90 5.84 12.55; Si39 9.46 5.00 12.84; Si43 9.59 9.78 12.24; Si59 9.54 7.77 11.07", "saddle 4": "Si7 8.60 4.09 14.55; Si11 7.75 5.93 13.46; Si12 10.00 7.77 14.54; C23 8.93 7.27 13.01; Si27 7.97 9.55 13.74; Si38 5.67 5.78 12.41; Si39 9.88 5.17 12.64; Si43 9.61 9.91 12.17; Si59 9.45 7.82 11.21", "saddle 5": "Si7 8.45 3.97 14.78; Si11 7.87 6.06 13.76; Si12 10.30 7.71 14.38; C23 8.51 7.73 14.32; Si27 7.89 9.43 13.78; Si38 5.79 5.83 12.57; Si39 9.61 5.74 12.21; Si43 9.56 9.64 12.17; Si59 9.63 7.69 10.90", "the path's end": "Si7 8.25 4.00 15.18; Si11 7.88 5.97 13.78; Si12 10.28 7.69 14.35; C23 8.50 7.69 14.29; Si27 7.88 9.40 13.78; Si38 5.80 5.81 12.57; Si39 9.57 5.74 12.18; Si43 9.57 9.64 12.18; Si59 9.63 7.69 10.90"}, "notes_on_the_results": {"doubts": ["In at least one state a bare dimer is flat, with opposed spins, where the clean face's are buckled. ", "The program warned of the lowest product in HSE06-D3(BJ) (dispersion reference change).", "The single point of saddle 1, whose energy is the one used, lies 0.09 eV below the run that made its structure, so the two are probably in different electronic states.", "The single point of saddle 3 has a force of 0.11 eV/Å, where the run that made its structure had 0.02. That run had no spin, and the single point has moments.", "The single point of saddle 5, whose energy is the one used, lies 0.05 eV below the run that made its structure, so the two are probably in different electronic states."]}, "run_times": ["r²SCAN+rVV10 relaxation in our DFT code, with the learned potential PET-MAD choosing the steps, 6 runs (144 atoms): 64 to 141 s each on 16 vCPUs (AMD EPYC).", "r²SCAN+rVV10 single point in our DFT code, with a search for lower electronic states, 23 runs (144 atoms): 112 to 851 s each on 16 vCPUs (AMD EPYC, Intel Xeon).", "search for the step's paths with the learned potential PET-MAD and D3(BJ) (144 atoms): 4,159 s on 16 vCPUs (AMD EPYC).", "r²SCAN+rVV10 search for saddles and their ends in our DFT code, with the learned potential PET-MAD choosing the steps, 2 runs (144 atoms): 3,631 to 21,189 s each on 16 vCPUs (AMD EPYC).", "rev-vdW-DF2 single point in our DFT code, with a search for lower electronic states, 2 runs (144 atoms): 65 to 82 s each on 16 vCPUs (AMD EPYC).", "RPBE single point in our DFT code, with a search for lower electronic states, 2 runs (144 atoms): 62 to 64 s each on 16 vCPUs (AMD EPYC).", "HSE06-D3(BJ) single point in our DFT code, with a search for lower electronic states, 2 runs (144 atoms): 20 to 24 s each on one H200.", "rev-vdW-DF2 single points on 8 structures in our DFT code, with a search for lower electronic states (144 atoms): 1,643 s on 16 vCPUs (Intel Xeon).", "RPBE single points on 8 structures in our DFT code, with a search for lower electronic states (144 atoms): 951 s on 16 vCPUs (Intel Xeon).", "HSE06-D3(BJ) single points on 8 structures in our DFT code, with a search for lower electronic states (144 atoms): 195 s on one H200.", "r²SCAN+rVV10 force constants by finite differences in our DFT code, 9 runs (144 atoms): 432 to 1,017 s each on 16 vCPUs (AMD EPYC, Intel Xeon)."]}